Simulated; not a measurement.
{"material": "amorphous In₁₇Sb₁₂Te₆₃Se₈", "nominal_atomic_percent": {"In": 17.0, "Sb": 12.0, "Se": 8.0, "Te": 63.0}, "how_its_cells_were_made": "A learned potential (a NEP) cooled 6 melts of about 100 atoms (starting temperature 1200 K) at 0.7 K/ps, under 0.3 GPa, and another, PET-MAD, annealed them. VASP, in r²SCAN+rVV10 without spin, then relaxed each glass's atoms and volume at 0 K. The melts were cooled under a load, which was chosen to bring six trial glasses near their measured densities. So fast a quench leaves more disorder than a real glass has, and the composition may really crystallise or unmix.", "cell": "Number 1 of 6. One cell's values scatter about the glass's.", "atoms_in_the_cell": {"In": 16, "Sb": 12, "Se": 8, "Te": 62}, "structure": {"method": "A learned potential's quench, last relaxed in r²SCAN+rVV10 by our DFT code.", "cubic_cell_side_angstrom": 15.123, "positions_angstrom": {"In": [[9.5, 7.95, 0.54], [2.42, 8.5, 12.1], [1.68, 2.05, 5.65], [4.66, 4.17, 4.59], [8.98, 9.4, 9.79], [12.91, 1.66, 0.9], [11.94, 4.0, 8.83], [8.8, 11.76, 6.28], [5.24, 1.19, 12.58], [11.7, 9.76, 3.6], [6.87, 3.34, 15.1], [13.08, 2.03, 5.34], [8.58, 0.27, 14.09], [12.52, 9.18, 7.69], [7.3, 3.42, 7.64], [10.6, 14.26, 3.32]], "Sb": [[4.66, 9.75, 5.99], [14.67, 13.8, 6.12], [5.26, 8.36, 14.65], [12.74, 6.05, 5.89], [2.4, 6.27, 6.65], [9.02, 11.25, 13.1], [3.97, 13.59, 7.56], [5.28, 14.76, 1.05], [2.02, 11.11, 0.11], [12.41, 12.72, 14.78], [2.34, 13.02, 3.34], [1.07, 13.68, 11.17]], "Se": [[13.86, 14.37, 0.97], [11.01, 8.1, 5.65], [4.29, 1.86, 14.99], [7.41, 2.61, 12.64], [3.51, 3.86, 7.04], [11.06, 4.01, 6.39], [15.03, 0.4, 4.17], [14.88, 3.81, 6.19]], "Te": [[0.23, 11.67, 12.97], [8.68, 6.33, 2.71], [9.73, 4.23, 0.24], [7.14, 14.97, 9.48], [15.07, 4.29, 2.96], [1.49, 1.84, 13.09], [2.83, 2.58, 3.16], [7.69, 5.24, 9.73], [4.22, 7.89, 8.17], [11.89, 9.33, 0.87], [1.97, 7.28, 0.98], [4.57, 15.0, 4.06], [10.51, 2.23, 10.44], [4.08, 10.91, 2.62], [8.38, 14.35, 5.18], [4.1, 10.53, 13.11], [9.81, 13.19, 0.81], [10.68, 9.21, 12.04], [9.74, 13.96, 11.67], [6.31, 11.25, 7.71], [0.37, 7.95, 13.95], [14.59, 8.89, 3.49], [14.55, 3.87, 0.32], [10.01, 6.3, 13.46], [6.43, 6.98, 12.47], [9.22, 1.17, 8.18], [7.74, 1.25, 1.64], [3.94, 6.15, 11.62], [1.55, 9.15, 9.46], [3.61, 12.72, 10.28], [6.28, 12.77, 3.69], [3.1, 4.86, 0.22], [12.04, 12.33, 4.78], [3.25, 2.0, 10.82], [15.06, 8.83, 6.23], [12.73, 5.87, 3.12], [12.65, 0.15, 7.38], [14.0, 9.96, 10.24], [14.19, 12.61, 9.38], [7.14, 11.08, 11.01], [11.01, 2.0, 13.94], [2.35, 13.9, 0.51], [6.17, 13.8, 13.46], [12.25, 14.56, 12.57], [0.6, 6.02, 9.57], [5.67, 5.53, 1.28], [14.75, 3.25, 9.21], [14.21, 2.33, 11.83], [10.63, 11.27, 8.36], [7.01, 8.22, 3.97], [13.71, 6.63, 11.33], [11.59, 6.79, 9.44], [2.43, 11.53, 6.36], [8.52, 7.24, 8.02], [14.96, 11.49, 2.42], [5.22, 1.65, 8.41], [11.24, 1.93, 3.2], [7.46, 9.94, 0.25], [3.66, 6.8, 4.17], [7.34, 3.66, 4.91], [1.56, 0.1, 7.74], [8.74, 10.42, 3.8]]}}, "density": {"method": "The volume that VASP's r²SCAN+rVV10 gave after the learned potential's quench.", "known_error": "It was about 4% under the measured density in 32 chalcogenide glasses and films.", "g_per_cm3": 5.69}, "thermal_conductivity": {"method": "Calculated by the harmonic theory of Allen and Feldman, in r²SCAN+rVV10 without spin, by our plane-wave PAW DFT code. That relaxed the cell's atoms again at its volume, to 0.003 eV/Å, and found its force constants by perturbation theory, at 300 eV and Γ. They were interpolated to 4×4×4 wavevectors. The long-ranged forces of the Born charges are left out in this cell, where the filled and empty levels at that k-point, which may be a defect's, lie within 0.5 eV, and the levels there are smeared by 0.05 eV. A mode's diffusivity sums its couplings to the others by the heat flux, and we gave that sum's delta function a Gaussian's standard deviation of 0.28 meV, which is four spacings of the lower half of the modes. The modes have Bose–Einstein statistics, and the structure is frozen at every temperature. Anharmonicity, the long free paths of sound waves, any electrons' heat and a film's interfaces are left out.", "known_error": "It usually reads low, and it failed its check on changes. For about 35 chalcogenide glasses and films at room temperature, it gave a median of about 0.75 of the measured value, and 0.6 to 1.15 for eight in ten. Most bulk selenides read about 0.7, as did Ge₂Sb₂Te₅, the best-measured film, while one laboratory's films and two Te-rich glasses mostly read high. It followed the changes among bulk Ge–Ga–Se glasses, but among like tellurides it did worse than assuming none. Other temperatures are unchecked, and many such glasses soften or crystallise below 600 K.", "cautions": ["Some of these results are doubtful; see the notes after them."], "at_300_k_w_per_m_k": 0.134, "along_x_y_and_z_at_300_k_w_per_m_k": [0.138, 0.129, 0.135], "by_temperature_w_per_m_k": {"100 K": 0.126, "150 K": 0.131, "200 K": 0.132, "250 K": 0.133, "300 K": 0.134, "400 K": 0.134, "500 K": 0.134, "600 K": 0.135}, "notes_on_the_results": {"cautions": ["In this cell, some interpolated modes away from Γ are imaginary, and are left out."]}}, "run_times": ["r²SCAN+rVV10 relaxation, perturbation theory and Allen–Feldman sums in our DFT code (98 atoms): 2,870 s on 16 vCPUs (AMD EPYC)."]}